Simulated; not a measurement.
{"formula": "Mg2GeSiN4", "space_group": "Pmn2_1", "property": "electronic permittivity and Born charges", "method": {"name": "HSE06 perturbation theory, with the ions held, on the structure from r²SCAN", "program": "dft", "known_error": "In our tests of HSE06 on 19 crystals without moments, the electronic permittivity was typically 2% from the measured one, and at worst 35% too low."}, "notes": ["Those differ slightly, which adds to the error of any difference between the runs, and can by itself fail a check.", "The indices and the reflectance, at normal incidence, hold well below the gap and above the vibrations, and the polarisability is by Clausius and Mossotti's relation. A single permittivity is a mean over directions, and the single index and the reflectance follow from the mean electronic permittivity. The principal indices are listed lowest first, and the birefringence is their spread.", "Tensors have x along a and y in the plane of a and b, and a Born tensor is that of the atom at its site's listed position, with a row for each direction of the field. An element's sites are numbered in the structure's order.", "The structure's stability wasn't tested in HSE06.", "The remaining notes are on the crystal's structure and ground state.", "The gap in r²SCAN is typically 20 to 30% too narrow, by our tests."], "caution": "Some of these results are doubtful; see the notes after them.", "structure": {"cell": {"a": 6.137, "b": 5.701, "c": 5.083}, "sites": [["Mg", "4b", 0.2497, 0.1688, 0], ["Ge", "2a", 0, 0.3494, 0.4904], ["Si", "2a", 0, 0.657, 0.99], ["N", "2a", 0, 0.377, 0.1261], ["N", "2a", 0, 0.6393, 0.6487], ["N", "4b", 0.2395, 0.8121, 0.0858]], "relaxed_in": "r²SCAN", "starting_structure": "a calculated one from the Alexandria database"}, "values": {"electronic_permittivity": 4.27, "refractive_index": 2.07, "principal_refractive_indices": [2.015, 2.078, 2.107], "birefringence": 0.092, "reflectance_below_the_gap": 0.121, "electronic_polarisability_Å3_per_formula_unit": 11.1, "electronic_permittivity_tensor": [[4.44, 0, 0], [0, 4.06, 0], [0, 0, 4.32]], "born_charges_e": [{"site": "Mg", "mean": 1.94, "tensor": [[1.68, -0.02, 0.04], [0.1, 2.12, 0.01], [-0.06, 0.14, 2.02]]}, {"site": "Ge", "mean": 3.09, "tensor": [[3.52, 0, 0], [0, 2.55, -0.03], [0, 0.26, 3.2]]}, {"site": "Si", "mean": 3.04, "tensor": [[3.56, 0, 0], [0, 2.45, 0.18], [0, -0.55, 3.1]]}, {"site": "N1", "mean": -2.44, "tensor": [[-2.04, 0, 0], [0, -2.4, 0.37], [0, 0.53, -2.88]]}, {"site": "N2", "mean": -2.46, "tensor": [[-2.02, 0, 0], [0, -2.26, -0.41], [0, -0.29, -3.11]]}, {"site": "N3", "mean": -2.55, "tensor": [[-3.19, -0.1, -0.09], [-0.09, -2.29, -0.19], [-0.03, -0.06, -2.18]]}]}, "ground_state": {"method": "r²SCAN", "program": "dft", "energy_above_hull_meV_per_atom": 55, "magnetic_order": "none"}, "notes_on_the_results": {"notes": ["The field's k-mesh was a little too coarse. So HSE06's response is corrected by two thirds of the change that r²SCAN shows from that mesh to a converged one, since HSE06's electronic permittivity changed by about that share in our tests. Uncorrected, the mean electronic permittivity is 4.25."]}, "run_times": {"this_property": ["HSE06 single point (16 atoms, 3×3×3 k-mesh): 13 s on 16 vCPUs (AMD EPYC).", "HSE06 DFPT permittivity and Born charges with their ground state (16 atoms, 3×3×3 k-mesh): 7.5 min on 16 vCPUs (AMD EPYC).", "r²SCAN DFPT permittivity and Born charges with their ground state (16 atoms, 3×3×3 k-mesh): 94 s on 4 vCPUs (AMD EPYC).", "r²SCAN DFPT permittivity and Born charges with their ground state (16 atoms, 54 k-points, further k-points of its own for the field's response): 25 s on 16 vCPUs (AMD EPYC).", "Together these used 2.3 vCPU-hours."]}}